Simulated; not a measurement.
{"step": "SiBr2N(CH3)2* → SiBrN(CH3)2* + Br*", "face": "tetragonal MoSi₂(110)", "about": "Part of a network of reactions for the thermal atomic layer deposition of MoSi2 on itself. The slab was cut from the crystal at rev-vdW-DF2's lattice (a = 3.215, c = 7.867 Å), and is 6.8 Å thick, with its lowest 50% of atoms held and Mo and Si outermost. In rev-vdW-DF2 its surface energy is 8% above that of the lowest face that was tried, (112), at chemical potentials midway between those of the film's equilibria with its two neighbouring solids. In rev-vdW-DF2's tests of this slab with Cl, CO and an adatom, a finer k-mesh than the energies' moved an energy of adsorption by up to 0.005 eV (0.2%), a wider cell (where the site was the same) by 0.007 eV (0.3%), and more held layers by 0.04 eV (2.1%), where the percentages are of those energies' mean size. The film is taken to be this form of the crystal, though it may grow in another, or be amorphous.", "method": "Plane-wave PAW DFT in our DFT code. rev-vdW-DF2 made the structures and vibrations, from starts that learned potentials proposed, and r²SCAN+rVV10, optB88-vdW and RPBE are single points on those structures. optB88-vdW is close kin to rev-vdW-DF2, so their agreement shows little, and RPBE has no dispersion, so it binds large fragments too weakly. A star marks what is adsorbed. Each fragment is alone in its cell on a clean face, where a film that grows is crowded and rough. Energies are electronic, with no zero-point energy unless they say so. The slab is Mo28Si56, with its lowest 42 atoms held, in a cell of 1.25 nm² by 25 Å, with a dipole correction. Its k-mesh is 2×2 shifted for structures and 3×3 for energies, which are extrapolated from a Gaussian smearing of 0.2 eV. Each energy had a search for lower electronic states. rev-vdW-DF2's also tested for a magnet, and the other methods have spin only where it found one. Wavenumbers are with the slab held still, so by the reduced mass the stretch of a bond to one of its atoms is too low, by up to about half where that atom is much the lighter. Reactants and products are each at their lowest found, and apart, from runs that aren't among those timed here. Atoms count as bonded within 1.22 times the sum of their covalent radii plus 0.1 Å, and hollows of different stacking aren't told apart.", "search": "The learned potential PET-MAD began 18 scans and 40 guesses with the bonds half made, and refined the lowest, which it also tried at 24 other places. Another learned potential climbed from 32 copies of the lowest tops. DFT tried 4 of the lowest paths, and a lower one may exist. Moves between sites and conformers are taken to be faster than the step. One calculator jumped between all these structures, which is the likely cause of any warning on its trajectory's energy.", "known_errors": ["Against 15 barriers of small molecules on Ru, Rh, Ir and NiAl, derived from measurements (three are those of functionals that match molecular beams, one of them RPBE), the mean absolute error was 0.41 eV (46% of the mean size) in rev-vdW-DF2, 0.50 (55%) in r²SCAN+rVV10, 0.35 (39%) in optB88-vdW and 0.16 (18%) in RPBE. On average rev-vdW-DF2 put the 7 from the gas 0.56 eV (77%) too low, the 5 splittings on the surface 0.29 eV (31%) too low and the 3 recombinations 0.28 eV (22%) too high. In rev-vdW-DF2, 29 differences between them of over 0.2 eV (0.87 on average) were 58% off, and 86% had the right sign. So rev-vdW-DF2 missed our pass mark (0.2 eV and 25%, with differences under 50% off and 85% right in sign). RPBE met it. Trends between faces are barely tested. No measured case had a halogen, a precursor or a large ligand, or was on Mo or a silicide.", "A random 162 steps were searched again on PET-MAD alone, about three times as hard and from another seed. In rev-vdW-DF2 its top was over 0.1 eV lower (about 14% of a typical barrier) in 24, and that much higher in 11. Only 10 of the lower ones were converged saddles that lead to the products, and those were at most 0.5 eV lower.", "As a test of the program alone, VASP made r²SCAN+rVV10 single points on the same structures for 1099 steps of smaller fragments without spin. Its barriers differed from our DFT code's by a mean 0.004 eV (0.6% of their mean size), and by at most 0.03."], "outcome": "In DFT a rough band between a minimum of the reactants and one of the products showed no saddle above both, so the top is the highest minimum on it.", "reaction_energy_eV": {"rev-vdW-DF2": -0.53, "r²SCAN+rVV10": -0.66, "optB88-vdW": -0.51, "RPBE": -0.54, "range": "0.15 eV, 27% of their mean size (0.15 eV without RPBE)", "signs": "agree"}, "in_rev-vdW-DF2": {"apart": {"SiBr2N(CH3)2*": "Si to 1 Mo; Br to 1 Mo", "Br*": "Br to 1 Mo", "SiBrN(CH3)2*": "N to 1 Mo; Si to 2 Mo and 2 Si"}, "along_the_path": {"before": {"eV_against_the_top_on_the_structures_mesh": 0.0, "parting_Si10–Br12_Å": 2.83, "bonded": "Si to 1 Mo and 1 Si; Br to 1 Mo (×2)"}, "top": {"eV_against_the_top_on_the_structures_mesh": 0.0, "parting_Si10–Br12_Å": 2.83, "bonded": "Si to 1 Mo and 1 Si; Br to 1 Mo (×2)"}, "after": {"eV_against_the_top_on_the_structures_mesh": -0.01, "parting_Si10–Br12_Å": 3.6, "bonded": "Si to 1 Mo and 1 Si; Br to 1 Mo (×2)"}}, "at_the_top": {"bonds_to_the_slab_Å": {"Si10–Mo(s)": [2.47], "Si10–Si(s)": [2.82], "Br11–Mo(s)": [2.75], "Br12–Mo(s)": [2.71]}, "own_bonds_Å": {"C1–N5": 1.46, "N5–C6": 1.46, "N5–Si10": 1.71, "Si10–Br11": 2.56, "Si10–Br12": 2.83}, "bader_charge_e": -0.54, "bader_charges_e": {"C1": 0.35, "N5": -1.46, "C6": 0.33, "Si10": 1.21, "Br11": -0.53, "Br12": -0.52}, "work_function_eV": {"clean": 4.45, "with_it": 4.22}, "d_band_centre_of_the_bonded_atoms_when_clean_eV": -0.11, "largest_move_of_a_slab_atom_Å": 0.2, "wavenumbers_cm-1": "39 45 56 59 75 82 104 118 126 133 145 176 209 212 286 331 388 673 968 1050 1074 1122 1148 1269 1393 1419 1423 1435 1443 1465 2895 2899 2943 2949 3002 3039", "structure_Å": "C1 0.00 0.00 5.02; H2 0.43 0.99 4.81; H3 -0.81 0.12 5.75; H4 0.79 -0.63 5.48; N5 -0.51 -0.62 3.80; C6 -1.08 -1.95 4.03; H7 -0.33 -2.63 4.48; H8 -1.42 -2.38 3.08; H9 -1.94 -1.88 4.71; Si10 -0.21 -0.12 2.19; Br11 -0.28 2.41 2.54; Br12 2.57 0.19 2.52; Si(s) 0.90 0.90 -0.18; Mo(s) -0.79 -1.01 -0.04; Mo(s) -0.01 3.29 -0.05; Mo(s) 3.39 0.35 -0.05"}}, "notes": ["In rev-vdW-DF2, r²SCAN+rVV10, optB88-vdW, RPBE the top lies below the reactants or the products, so the barrier is at least the rise to the higher of those."], "run_times": ["a search for a fragment's poses with the learned potential PET-MAD (96 atoms): 966 s on 16 vCPUs (Intel Xeon).", "a search for a step's saddles with the learned potential PET-MAD (96 atoms): 612 s on 16 vCPUs (AMD EPYC).", "rev-vdW-DF2 search for a saddle and its ends in our DFT code, with the learned potential PET-MAD choosing the steps (96 atoms): 1,336 s on 16 vCPUs (AMD EPYC).", "rev-vdW-DF2 relaxation of a slab in our DFT code (84 atoms): 23 s on 16 vCPUs (AMD EPYC).", "rev-vdW-DF2 single point on a slab in our DFT code, with a search for lower electronic states, 3 runs (84 to 96 atoms): 23 to 313 s each on 16 vCPUs (AMD EPYC).", "r²SCAN+rVV10 single point on a slab in our DFT code, with a search for lower electronic states, 2 runs (84 to 96 atoms): 89 to 450 s each on 16 vCPUs (AMD EPYC, Intel Xeon).", "optB88-vdW single point on a slab in our DFT code, with a search for lower electronic states, 2 runs (84 to 96 atoms): 34 to 57 s each on 16 vCPUs (AMD EPYC).", "RPBE single point on a slab in our DFT code, with a search for lower electronic states, 2 runs (84 to 96 atoms): 37 to 38 s each on 16 vCPUs (AMD EPYC).", "searches for saddles and their ends with a learned potential, and not DFT (96 atoms): 21 s on one shared H100.", "rev-vdW-DF2 force constants of an adsorbate by finite differences in our DFT code, 2 runs (96 atoms): 529 to 535 s each on 16 vCPUs (AMD EPYC)."]}